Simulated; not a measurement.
{"series": "Permittivity and gap: Ruddlesden–Popper Ba₃M₂O₇, as a (001) film at −2% biaxial strain", "what_changes": "M", "about": "These values are gathered from the members' own records, and the series may have further members that aren't given here. A pair of members is compared in the methods that have both. The methods disagree on it if two put it in opposite orders, each by more than any stated margin, and it's otherwise too close to tell if one is within that margin. Signs are counted likewise. A percentage is null where the mean size is within the margin. Agreement between methods doesn't show that they're right.", "quantities": [{"quantity": "1000 over the static permittivity normal to the film", "methods_and_checks": [{"for": ["Hf", "Zr"], "about": "DFT in VASP at 0 K, in small ordered cells, from structures that the learned potential PET-MAD proposed. Each functional has its own relaxations. A ferroelectric cell's permittivity is that of one frozen domain. So a dopant or strain that makes it more polar can lower it here, and yet raise it at room temperature, by bringing the Curie point nearer. No such permittivity has a check against measurements. Of the checks against measurements that bear on such cells, r²SCAN+rVV10 passed 2 and missed 1, as the members' records say."}, {"for": ["Ti"], "about": "DFT in VASP at 0 K, in small ordered cells, from structures that the learned potential PET-MAD proposed. Each functional has its own relaxations. A ferroelectric cell's permittivity is that of one frozen domain. So a dopant or strain that makes it more polar can lower it here, and yet raise it at room temperature, by bringing the Curie point nearer. No such permittivity has a check against measurements. Of the checks against measurements that bear on such cells, r²SCAN+rVV10 passed 2 and missed 3, as the members' records say."}], "members": [{"member": "Hf", "note": "Its own record lists a doubt.", "r²SCAN+rVV10": 40.6, "PBEsol": 39.5, "LDA": 41.8}, {"member": "Ti", "r²SCAN+rVV10": 28.6, "PBEsol": 27.9, "LDA": 30.0}, {"member": "Zr", "r²SCAN+rVV10": 37.9, "PBEsol": 36.7, "LDA": 40.0}], "agreement": {"margin": 0.5, "all methods": {"on_each_member's_sign": {"agree": 3, "disagree": 0}, "on_each_pair's_order": {"agree": 3, "disagree": 0}}, "PBEsol against r²SCAN+rVV10": {"on_each_member's_sign": {"agree": 3, "disagree": 0}, "on_each_pair's_order": {"agree": 3, "disagree": 0}, "mean_difference": -1.0, "mean_absolute_difference_as_percent_of_the_mean_size": 2.8, "mean_absolute_difference_in_changes_between_members_as_percent_of_their_mean_size": 4.2}, "LDA against r²SCAN+rVV10": {"on_each_member's_sign": {"agree": 3, "disagree": 0}, "on_each_pair's_order": {"agree": 3, "disagree": 0}, "mean_difference": 1.57, "mean_absolute_difference_as_percent_of_the_mean_size": 4.4, "mean_absolute_difference_in_changes_between_members_as_percent_of_their_mean_size": 7.5}}}, {"quantity": "1000 over the mean static permittivity", "methods_and_checks": [{"for": ["Hf", "Zr"], "about": "DFT in VASP at 0 K, in small ordered cells, from structures that the learned potential PET-MAD proposed. Each functional has its own relaxations. A ferroelectric cell's permittivity is that of one frozen domain. So a dopant or strain that makes it more polar can lower it here, and yet raise it at room temperature, by bringing the Curie point nearer. No such permittivity has a check against measurements. Of the checks against measurements that bear on such cells, r²SCAN+rVV10 passed 2 and missed 1, as the members' records say."}, {"for": ["Ti"], "about": "DFT in VASP at 0 K, in small ordered cells, from structures that the learned potential PET-MAD proposed. Each functional has its own relaxations. A ferroelectric cell's permittivity is that of one frozen domain. So a dopant or strain that makes it more polar can lower it here, and yet raise it at room temperature, by bringing the Curie point nearer. No such permittivity has a check against measurements. Of the checks against measurements that bear on such cells, r²SCAN+rVV10 passed 2 and missed 3, as the members' records say."}], "members": [{"member": "Hf", "note": "Its own record lists a doubt.", "r²SCAN+rVV10": 39.9, "PBEsol": 34.8, "LDA": 36.1}, {"member": "Ti", "r²SCAN+rVV10": 4.9, "PBEsol": 7.0, "LDA": 14.3}, {"member": "Zr", "r²SCAN+rVV10": 33.5, "PBEsol": 28.4, "LDA": 30.4}], "agreement": {"margin": 0.5, "all methods": {"on_each_member's_sign": {"agree": 3, "disagree": 0}, "on_each_pair's_order": {"agree": 3, "disagree": 0}}, "PBEsol against r²SCAN+rVV10": {"on_each_member's_sign": {"agree": 3, "disagree": 0}, "on_each_pair's_order": {"agree": 3, "disagree": 0}, "mean_difference": -2.7, "mean_absolute_difference_as_percent_of_the_mean_size": 15.7, "mean_absolute_difference_in_changes_between_members_as_percent_of_their_mean_size": 20.6}, "LDA against r²SCAN+rVV10": {"on_each_member's_sign": {"agree": 3, "disagree": 0}, "on_each_pair's_order": {"agree": 3, "disagree": 0}, "mean_difference": 0.833, "mean_absolute_difference_as_percent_of_the_mean_size": 20.8, "mean_absolute_difference_in_changes_between_members_as_percent_of_their_mean_size": 37.7}}}, {"quantity": "the permittivity between fields of ±1 MV/cm normal to the film", "methods_and_checks": [{"for": ["Hf", "Zr"], "about": "DFT in VASP at 0 K, in small ordered cells, from structures that the learned potential PET-MAD proposed. Each functional has its own relaxations. For such cells it has no check against measurements."}, {"for": ["Ti"], "about": "DFT in VASP at 0 K, in small ordered cells, from structures that the learned potential PET-MAD proposed. Each functional has its own relaxations. Of the checks against measurements that bear on such cells, r²SCAN+rVV10 passed none and missed 1, as the members' records say."}], "members": [{"member": "Hf", "note": "Its own record lists a doubt.", "r²SCAN+rVV10": 24.4, "PBEsol": 25.4, "LDA": 23.9}, {"member": "Ti", "r²SCAN+rVV10": 34.9, "PBEsol": 35.9, "LDA": 33.4}, {"member": "Zr", "r²SCAN+rVV10": 26.3, "PBEsol": 27.4, "LDA": 25.0}], "agreement": {"margin": 1.0, "all methods": {"on_each_member's_sign": {"agree": 3, "disagree": 0}, "on_each_pair's_order": {"agree": 3, "disagree": 0}}, "PBEsol against r²SCAN+rVV10": {"on_each_member's_sign": {"agree": 3, "disagree": 0}, "on_each_pair's_order": {"agree": 3, "disagree": 0}, "mean_difference": 1.03, "mean_absolute_difference_as_percent_of_the_mean_size": 3.6, "mean_absolute_difference_in_changes_between_members_as_percent_of_their_mean_size": 1.0}, "LDA against r²SCAN+rVV10": {"on_each_member's_sign": {"agree": 3, "disagree": 0}, "on_each_pair's_order": {"agree": 3, "disagree": 0}, "mean_difference": -1.1, "mean_absolute_difference_as_percent_of_the_mean_size": 3.9, "mean_absolute_difference_in_changes_between_members_as_percent_of_their_mean_size": 9.5}}}, {"quantity": "the gap, in eV", "methods_and_checks": ["DFT in VASP at 0 K, in small ordered cells, from structures that the learned potential PET-MAD proposed. Each functional has its own relaxations, but for the hybrids and any G₀W₀, which are on the r²SCAN+rVV10 structures. Of the checks against measurements that bear on such cells, HSE06 passed 1 and missed none, as the members' records say."], "members": [{"member": "Hf", "note": "Its own record lists a doubt.", "r²SCAN+rVV10": 4.08, "PBEsol": 3.67, "LDA": 3.58, "HSE06": 5.2, "dielectric-dependent hybrid": 5.65}, {"member": "Ti", "r²SCAN+rVV10": 2.38, "PBEsol": 1.98, "LDA": 1.95, "HSE06": 3.49, "dielectric-dependent hybrid": 3.55}, {"member": "Zr", "r²SCAN+rVV10": 3.99, "PBEsol": 3.49, "LDA": 3.5, "HSE06": 5.01, "dielectric-dependent hybrid": 5.42}], "agreement": {"margin": 0.02, "all methods": {"on_each_member's_sign": {"agree": 3, "disagree": 0}, "on_each_pair's_order": {"agree": 3, "disagree": 0}}, "PBEsol against r²SCAN+rVV10": {"on_each_member's_sign": {"agree": 3, "disagree": 0}, "on_each_pair's_order": {"agree": 3, "disagree": 0}, "mean_difference": -0.437, "mean_absolute_difference_as_percent_of_the_mean_size": 12.5, "mean_absolute_difference_in_changes_between_members_as_percent_of_their_mean_size": 5.9}, "LDA against r²SCAN+rVV10": {"on_each_member's_sign": {"agree": 3, "disagree": 0}, "on_each_pair's_order": {"agree": 3, "disagree": 0}, "mean_difference": -0.473, "mean_absolute_difference_as_percent_of_the_mean_size": 13.6, "mean_absolute_difference_in_changes_between_members_as_percent_of_their_mean_size": 4.1}, "HSE06 against r²SCAN+rVV10": {"on_each_member's_sign": {"agree": 3, "disagree": 0}, "on_each_pair's_order": {"agree": 3, "disagree": 0}, "mean_difference": 1.08, "mean_absolute_difference_as_percent_of_the_mean_size": 31.1, "mean_absolute_difference_in_changes_between_members_as_percent_of_their_mean_size": 5.9}, "dielectric-dependent hybrid against r²SCAN+rVV10": {"on_each_member's_sign": {"agree": 3, "disagree": 0}, "on_each_pair's_order": {"agree": 3, "disagree": 0}, "mean_difference": 1.39, "mean_absolute_difference_as_percent_of_the_mean_size": 39.9, "mean_absolute_difference_in_changes_between_members_as_percent_of_their_mean_size": 23.5}}}]}